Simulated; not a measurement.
{"formula": "ZnAlAsS", "space_group": "R3m", "property": "lattice thermal conductivity", "of": {"temperature_K": 600}, "method": {"name": "the phonons' Boltzmann equation with three-phonon, four-phonon and isotope scattering, and wave-like tunnelling between branches, on forces from r²SCAN", "program": "The DFT code, phono3py 4.13 and FourPhonon 1.3, with our own scripts for the force constants", "known_error": "In our test of r²SCAN near 300 K on 44 crystals that are bonded in three dimensions, it lay typically 13% above single crystals' measured values and 50% above polycrystals', and one in ten was off by a factor of 2."}, "notes": ["The crystal is taken as perfectly ordered, and any mixing of its elements on one kind of site, as in a solid solution, would usually lower the conductivity, and greatly if their masses differ widely.", "The conductivity is a mean over directions, for the perfect lattice as it is at 0 K, whether or not that survives to this temperature.", "The force constants were fitted to the forces in 150 randomly displaced supercells, with Born charges found by perturbation theory with r²SCAN.", "The strongest bonds set the cubic forces' share, which says little of a loosely held atom.", "The carriers' medians are weighted by the heat that each mode carries, and that of the free path needn't be the product of the other two. These medians follow whichever modes still carry the heat, so more scattering can raise them.", "Branches are counted from the lowest at each wavevector.", "The phonons' mesh has 3,249 wavevectors, and a listed mode's share of the heat is that of all its equivalent wavevectors together. The modes nearest Γ also stand for the longer waves that the mesh misses, so their shares, and those of the lowest frequencies, depend on the mesh. The four-phonon rates are sampled at random, so the lifetime and share of a mode that is scattered mostly that way can be far off.", "Tunnelling between branches is in the conductivity, and is left out of the shares of the heat and of the medians.", "The grains' walls are taken to scatter every phonon. The values by axis within one grain have the bulk crystal's tunnelling.", "Wavevectors q are in the reciprocal axes of the conventional cell.", "The remaining notes are on the crystal's structure and ground state.", "The gap in r²SCAN is typically 20 to 30% too narrow, by our tests."], "values": {"conductivity_W_per_m_K": 7.7, "conductivity_by_axis_W_per_m_K": {"a": 7.7, "b": 7.7, "c": 7.6}, "isotopically_pure_conductivity_W_per_m_K": 7.8, "conductivity_in_100_nm_grains_W_per_m_K": 4.4, "conductivity_by_axis_within_one_100_nm_grain_W_per_m_K": {"a": 4.5, "b": 4.5, "c": 4.0}, "frequency_below_which_heat_is_carried_in_100_nm_grains_cm-1": {"50%": 73, "90%": 133}, "percent_of_heat_by_the_lowest_three_branches_in_100_nm_grains": 72, "lattice_thermal_diffusivity_mm2_per_s": 4.1, "isochoric_heat_capacity_MJ_per_m3_K": 1.89, "heat_carriers": {"median_free_path_nm": 76, "median_speed_km_per_s": 2.9, "median_lifetime_ps": 25, "percent_of_heat_capacity_that_carries_half_the_heat": 0.97}, "frequency_below_which_heat_is_carried_cm-1": {"50%": 53, "90%": 114}, "percent_of_heat_by_frequency_cm-1": {"0 to 20": 16, "20 to 40": 16, "40 to 60": 27, "60 to 80": 15, "80 to 100": 8, "100 to 120": 8, "120 to 140": 4, "over 140": 5}, "percent_of_heat_by_branch": {"1": 35, "2": 28, "3": 19, "4": 6, "5": 8, "6": 1, "7 to 12": 2}, "modes_that_carry_the_most_heat": [{"branch": 2, "at": "q = (1/19, 0, 0)", "equivalent_wavevectors": 6, "frequency_cm-1": 17, "speed_km_per_s": 3.3, "lifetime_ps": 260, "percent_of_heat": 5.7}, {"branch": 1, "at": "q = (1/19, 0, 0)", "equivalent_wavevectors": 6, "frequency_cm-1": 15, "speed_km_per_s": 3.1, "lifetime_ps": 280, "percent_of_heat": 5.3}, {"branch": 1, "at": "q = (0, 1/19, 1/3)", "equivalent_wavevectors": 6, "frequency_cm-1": 20, "speed_km_per_s": 2.5, "lifetime_ps": 210, "percent_of_heat": 2.6}, {"branch": 3, "at": "q = (1/19, 0, 0)", "equivalent_wavevectors": 6, "frequency_cm-1": 31, "speed_km_per_s": 5.9, "lifetime_ps": 35, "percent_of_heat": 2.5}, {"branch": 1, "at": "q = (1/19, 0, 1/3)", "equivalent_wavevectors": 6, "frequency_cm-1": 26, "speed_km_per_s": 3.4, "lifetime_ps": 85, "percent_of_heat": 1.9}, {"branch": 3, "at": "q = (1/19, 0, 1/3)", "equivalent_wavevectors": 6, "frequency_cm-1": 42, "speed_km_per_s": 5.4, "lifetime_ps": 32, "percent_of_heat": 1.8}, {"branch": 1, "at": "q = (1/19, 1/19, 0)", "equivalent_wavevectors": 6, "frequency_cm-1": 23, "speed_km_per_s": 2.5, "lifetime_ps": 180, "percent_of_heat": 1.8}, {"branch": 3, "at": "q = (0, 1/19, 1/3)", "equivalent_wavevectors": 6, "frequency_cm-1": 45, "speed_km_per_s": 5.6, "lifetime_ps": 25, "percent_of_heat": 1.5}], "heat_capacity_weighted_anharmonic_linewidth_percent_of_frequency": 2.4, "cubic_forces_at_classical_thermal_displacements_percent_of_harmonic": 24, "four_phonon_percent_of_heat_carrying_phonons_scattering": 20, "tunnelling_percent_of_conductivity": 2}, "structure": {"cell": {"a": 3.932, "c": 19.068}, "sites": [["Zn", "3a", 0, 0, 0], ["Al", "3a", 0, 0, 0.4972], ["As", "3a", 0, 0, 0.8733], ["S", "3a", 0, 0, 0.3762]], "relaxed_in": "r²SCAN", "starting_structure": "a calculated one from the Alexandria database"}, "ground_state": {"method": "r²SCAN", "program": "dft", "energy_above_hull_meV_per_atom": 3, "magnetic_order": "none"}, "notes_on_the_results": {"notes": ["The conductivity would be 30% higher without four-phonon scattering, and 1% lower in the relaxation-time approximation.", "Our own correction for the longest sound waves, which phono3py's mesh samples poorly, gives 11% of the conductivity.", "By the fitted force constants, the lowest optical mode at Γ is 74 cm⁻¹, moving the atoms mostly perpendicular to c, with 43% of its kinetic energy on Zn, 36% on As and 12% on Al; and the lowest mode of the waves that double the cell, at q = (0, 0, 3/2), is 58 cm⁻¹, moving the atoms mostly perpendicular to c, with 43% of its kinetic energy on Zn, 29% on As, 16% on S and 12% on Al.", "A separate calculation of its harmonic spectrum, by frozen waves, found no imaginary mode at its own wavevectors."]}, "run_times": {"this_property": ["Drawing of randomly displaced supercells: 1 s on 4 vCPUs (AMD EPYC).", "r²SCAN single point, 4 runs (32 atoms): from 11 s (18 k-points) to 31 s (24 k-points) on 16 vCPUs, summing to 67 s.", "r²SCAN single point, 150 runs: from 7 s (20 atoms, 15 k-points) to 80 s (28 atoms, 18 k-points) on 4 vCPUs, summing to 56 min.", "r²SCAN DFPT permittivity and Born charges with their ground state (4 atoms, 196 k-points, further k-points of its own for the field's response): 17 s on 4 vCPUs (AMD EPYC).", "phono3py and FourPhonon, phonon Boltzmann transport with three-phonon scattering and randomly sampled four-phonon processes, after a fit of force constants to given forces (4 atoms, 3,249 three-phonon q-points): 2.2 min on 16 vCPUs (AMD EPYC).", "Together these used 4.6 vCPU-hours."]}}